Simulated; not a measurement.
{"formula": "PuBO3", "space_group": "P2_1/m", "property": "refractive index and optical absorption", "method": {"name": "r²SCAN by independent particles, moved to HSE06's gap, without excitons, local fields, phonons or spin–orbit coupling", "program": "dft", "known_error": "We have no test on magnets, and in our tests on 54 other crystals with direct gaps over 1.2 eV, it missed the refractive index measured below the gap by 3% on average."}, "notes": ["Spin–orbit coupling, which is left out, splits a partly filled f shell, and may change the gap and this spectrum markedly.", "The onsets share the error of HSE06's gap. We have no test on such magnets, and in our tests on four magnetic dioxides of actinides HSE06 missed the measured gap by 0.3 eV on average.", "Coordinates of k are in the reciprocal axes of the conventional cell.", "The remaining notes are on the crystal's structure and ground state.", "A partly filled 5f shell has several states in r²SCAN, and a calculation can end in one that is up to 0.1 eV per atom above the lowest, with another gap and another ranking of the magnetic orders.", "r²SCAN puts the filled 5f levels of plutonium too high and the empty ones too low, so the real gap may be much wider than r²SCAN's, as it was by 1.5 to 2 eV in our tests of three dioxides.", "With spin–orbit coupling a gap in r²SCAN is usually too narrow, so it needn't be nearer the real one than the gap without.", "r²SCAN can choose the wrong magnetic order, or give one to a crystal that really has none."], "caution": "The crystal's structure or ground state is in some doubt; see the notes after the results.", "values": {"refractive_index_at_long_wavelengths": 1.89, "electronic_permittivity": 3.56, "refractive_index_at_589_nm": 1.93, "refractive_index_at_589_nm_by_polarisation": {"at 17° from c": 1.86, "along b": 1.94, "at 33° from a": 1.98}, "birefringence_at_long_wavelengths": 0.108, "birefringence_at_589_nm": 0.119, "abbe_number": 25, "onset_of_direct_absorption_at_1_per_μm_eV": 3.34, "onset_above_band_gap_eV": 0.18, "onset_of_direct_absorption_at_10_per_μm_eV": 3.46, "direct_absorption_at_589_nm_per_μm": 0, "efficiency_of_an_ideal_solar_cell_0.5_μm_thick_by_direct_absorption_percent": 1.9}, "structure": {"cell": {"a": 4.085, "b": 5.014, "c": 6.196, "beta": 106.71}, "sites": [["Pu", "2e", 0.1269, 0.25, 0.2745], ["B", "2e", 0.4987, 0.25, 0.7581], ["O", "2e", 0.8318, 0.25, 0.8885], ["O", "4f", 0.344, 0.0134, 0.6756]], "relaxed_in": "r²SCAN", "starting_structure": "a calculated one, made by putting other elements into a structure from the Materials Project or the Crystallography Open Database and relaxing it with the learned potential PET-OMat"}, "ground_state": {"method": "r²SCAN", "program": "dft", "energy_above_hull_meV_per_atom": 32, "magnetic_order": "ferromagnetic", "kind_of_order_is_decided_in_this_method": false}, "notes_on_the_results": {"notes": ["Every transition is moved up by 2.72 eV, which makes the least direct gap 3.31 eV, as in HSE06. The band gap in HSE06 is 3.17 eV, and without phonons nothing is absorbed between the two.", "The transition across r²SCAN's least direct gap, at the zone-boundary point k = (0.5, 0, 0), is forbidden or nearly so: its Kane energy 2|p|²/m is under 0.01 eV. No transition at that point up to 3.0 eV higher has a mean Kane energy of 1 eV.", "The polarisations' onsets lie close together: their spread, from where one reaches 1 per μm to where all do, is 0.06 eV.", "Up to 10 eV, the mean ε₂, smoothed by 0.1 eV, has peaks of 1.5 at 3.5 eV, 0.54 at 4.7 eV and 0.97 at 6.1 eV.", "Sunlight (AM1.5G) offers 1.1 mA/cm² above the band gap of 3.17 eV, of which a film 500 nm thick on a mirror, with no reflection at its front, absorbs 0.7 by direct transitions. With only the radiative loss of a perfect absorber with that gap, a film's efficiency would be 1.9%. That is as uncertain as the absorption near the edge.", "The shift exceeds the gap that it corrects, so the strength of the absorption near the edge is uncertain. Where that absorption is strong, the index is uncertain too, even at long wavelengths. In a magnet one shift for all transitions is crude, and those within an ion's own shell, which colour many such crystals, are missing. Local fields, which are strong in a molecule or a molecular ion, would lower the index most along its bonds, and can halve the birefringence. With Pu, spin–orbit coupling could lower the edge by anything from almost nothing to about 1.2 eV, and no value from this spectrum is corrected for that. If p, d or f levels of Pu form a band edge, spin–orbit coupling mixes them, which can brighten a weak or forbidden transition, though not one that parity forbids. r²SCAN misplaces the f levels of Pu, so the transitions from or to them are unreliable.", "The remaining notes are on the crystal's structure and ground state.", "The crystal lies 32 meV per atom above another structure of this formula, one from OQMD in space group Cmcm.", "The ground state's moments on plutonium are the spins alone, without the orbital moments that spin–orbit coupling brings. The real moments on plutonium, and their order, may be quite different, or they may vanish.", "The magnetic order is undecided, since the lowest states are too close to rank with confidence.", "The gap depends on the order: in r²SCAN and on the same k-points, another state, with opposed spins and no net moment, has a gap that is 0.11 eV wider."]}, "run_times": {"this_property": ["HSE06 single point with band energies, 2 runs (10 atoms, 60 k-points, bands at 7 k-points, spin-polarised): 2.8 to 4.2 min each on 16 vCPUs (AMD EPYC).", "PBEsol+U single point, 2 runs (10 atoms, 24 k-points, spin-polarised): 6 to 11 s each on 4 vCPUs (Intel Xeon).", "PBEsol+U search for the lowest filling of the orbitals (10 atoms, 24 k-points, spin-polarised, light settings): 41 s on 4 vCPUs (Intel Xeon).", "r²SCAN single point with independent-particle optics, 2 runs (10 atoms, 360 k-points, spin-polarised): 43 s (1 k-point for the optics, 38 empty bands) and 3.5 min (52 empty bands, k·p interpolation between the k-points) on 16 vCPUs (AMD EPYC).", "Together these used 3.0 vCPU-hours."]}}